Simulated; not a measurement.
{"material": "amorphous Bi₅₀Ti₅₀ oxide", "nominal_atomic_percent": {"Bi": 18.18, "O": 63.64, "Ti": 18.18}, "how_its_cells_were_made": "The learned potential PET-MAD-S 1.6 cooled 6 melts of about 99 atoms (starting temperature 3200 to 4000 K) at 70 to 87 K/ps, with its pressure corrected to DFT's, to 45% of their starting temperature, and then to 300 K in a few ps. VASP, in r²SCAN+rVV10 without spin, then relaxed each glass's atoms and volume at 0 K. Springs kept the hot anions from pairing. So fast a quench leaves more disorder than a real glass has, and the composition may really crystallise or unmix.", "cell": "Number 4 of 6. One cell's values scatter about the glass's.", "atoms_in_the_cell": {"Bi": 18, "O": 63, "Ti": 18}, "structure": {"method": "A learned potential's quench, last relaxed in r²SCAN+rVV10 by our DFT code.", "cubic_cell_side_angstrom": 11.171, "positions_angstrom": {"Bi": [[2.62, 0.44, 6.93], [5.36, 8.66, 5.63], [8.75, 3.65, 4.23], [5.52, 10.06, 9.06], [9.52, 8.0, 3.94], [8.97, 9.0, 7.15], [1.85, 2.44, 4.17], [1.47, 9.05, 2.08], [8.7, 9.34, 0.08], [11.05, 6.29, 7.64], [0.98, 3.27, 9.44], [5.15, 0.81, 3.2], [7.81, 3.79, 9.02], [1.26, 5.99, 3.68], [5.27, 5.52, 4.19], [0.59, 9.5, 9.14], [2.77, 6.54, 9.54], [4.41, 3.25, 9.64]], "O": [[3.41, 3.07, 7.57], [4.76, 8.42, 7.81], [6.42, 1.71, 5.34], [1.76, 5.22, 7.88], [5.08, 9.81, 3.35], [11.17, 10.18, 3.16], [9.26, 1.52, 4.44], [4.46, 6.33, 0.05], [11.12, 7.5, 2.47], [3.58, 10.07, 10.11], [9.3, 0.1, 1.21], [10.54, 10.39, 7.49], [6.77, 3.22, 10.74], [3.52, 1.49, 5.29], [3.77, 0.43, 1.56], [10.31, 10.95, 10.11], [0.38, 7.03, 5.5], [4.32, 5.64, 8.24], [10.87, 3.81, 3.67], [4.71, 0.69, 7.43], [6.76, 10.14, 6.23], [6.97, 5.39, 1.04], [9.19, 6.93, 0.4], [4.5, 3.71, 0.99], [3.55, 5.35, 2.95], [8.79, 6.01, 3.27], [6.5, 1.76, 1.62], [6.8, 5.66, 9.42], [10.93, 1.49, 2.31], [1.38, 0.02, 0.41], [10.95, 2.55, 11.12], [9.81, 3.58, 6.28], [10.13, 8.09, 8.76], [2.56, 1.89, 9.95], [1.39, 7.85, 7.68], [2.19, 7.99, 3.92], [8.13, 10.09, 8.72], [8.73, 9.24, 2.39], [3.31, 6.6, 5.88], [6.23, 3.92, 3.25], [5.05, 1.18, 10.39], [8.61, 0.97, 6.89], [8.13, 1.44, 9.72], [10.64, 5.1, 1.15], [6.51, 8.09, 1.27], [6.3, 8.03, 9.73], [6.63, 6.92, 6.65], [0.34, 6.04, 9.87], [4.77, 4.13, 5.69], [7.27, 11.09, 3.42], [8.84, 3.59, 1.92], [2.0, 4.21, 5.31], [9.16, 10.25, 4.87], [2.85, 9.67, 6.03], [10.65, 1.81, 8.21], [2.61, 4.56, 10.41], [6.22, 3.04, 7.89], [1.84, 6.46, 1.02], [0.23, 8.61, 0.09], [1.62, 3.78, 1.75], [0.77, 1.47, 5.67], [6.85, 10.55, 0.1], [7.03, 8.09, 4.1]], "Ti": [[6.16, 6.8, 11.16], [9.27, 0.49, 8.65], [9.66, 11.16, 3.12], [6.73, 9.2, 2.75], [7.72, 0.25, 5.29], [10.89, 3.38, 1.85], [3.21, 0.4, 11.06], [5.81, 6.81, 8.21], [5.16, 2.29, 6.53], [3.15, 4.71, 6.67], [8.8, 5.51, 1.56], [11.14, 6.76, 0.32], [10.24, 1.89, 6.36], [6.24, 3.64, 1.42], [10.93, 0.79, 0.51], [6.76, 1.17, 11.06], [2.12, 7.98, 5.85], [2.95, 4.93, 1.21]]}}, "density": {"method": "The volume that VASP's r²SCAN+rVV10 gave after the learned potential's quench.", "known_error": "It was 4% from the measured density (root mean square) in 45 oxide glasses and dense films.", "g_per_cm3": 6.71}, "thermal_conductivity": {"method": "Calculated by the harmonic theory of Allen and Feldman, in r²SCAN+rVV10 without spin, by our plane-wave PAW DFT code. That relaxed the cell's atoms again at its volume, to 0.003 eV/Å, and found its force constants by perturbation theory, at 500 eV and Γ. They were interpolated to 4×4×4 wavevectors, with the long-ranged forces of the Born charges. A mode's diffusivity sums its couplings to the others by the heat flux, and we gave that sum's delta function a Gaussian's standard deviation of 1 meV, which is four spacings of the lower half of the modes. The modes have Bose–Einstein statistics, and the structure is frozen at every temperature. Anharmonicity, the long free paths of sound waves, any electrons' heat and a film's interfaces are left out.", "known_error": "It usually reads low, and it failed its check on films. For about 55 bulk oxide glasses at room temperature, it gave a median 0.8 of the measured value, and 0.65 to 1.1 for eight in ten. About a quarter of those were measured as diffusivities, which we multiplied by our own heat capacities. For 19 oxide and nitride films the median was 0.8 too, but that range was 0.5 to 1.6, and it predicted the changes between one laboratory's films no better than assuming none. In–Zn and In–Ga–Zn oxides read 0.45 to 0.75, and no oxide of Hf or Zr could be checked. Other temperatures are nearly unchecked, and the cold values can be much lower still, as Si₃N₄'s was at 100 K.", "at_300_k_w_per_m_k": 0.715, "along_x_y_and_z_at_300_k_w_per_m_k": [0.679, 0.703, 0.762], "by_temperature_w_per_m_k": {"100 K": 0.33, "150 K": 0.474, "200 K": 0.582, "250 K": 0.659, "300 K": 0.715, "400 K": 0.783, "500 K": 0.822, "600 K": 0.845}}, "dielectric_response": {"method": "Perturbation theory in r²SCAN+rVV10 by our DFT code, on a shifted 2×2×2 mesh, with the ions' part from the harmonic modes at Γ. One soft mode can dominate that part in a cell.", "known_error": "These weren't themselves checked against measurements. In 356 oxide cells both constants were a median 2% above those of a method in VASP, whose static constant erred by about 25% against measured oxides. That one was 1.6 to 1.8 times too high for five of nine films with much La or Zr, and only 0.4 to 0.6 of the four highest measured constants, those of Nb₂O₅, SrTa₂O₆, LaLuO₃ and a bismuth borate.", "electronic_dielectric_constant": 5.47, "static_dielectric_constant": 35.5, "mean_born_charges_e": {"Bi": 4.39, "O": -2.71, "Ti": 5.11}}, "run_times": ["r²SCAN+rVV10 relaxation, perturbation theory with a field and Allen–Feldman sums in our DFT code (99 atoms): 674 s on 16 vCPUs (AMD EPYC)."]}